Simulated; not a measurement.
{"material": "Pnma FeB(210) on Im-3m Fe(100)", "family": "joints between two conductors", "design": {"substrate": "Fe", "film": "FeB", "fit": 1}, "method": "One abrupt interface between two stoichiometric slabs in vacuum, at 0 K, with the film strained to the substrate. Indices are on the axes of each space group's standard setting. Each crystal was relaxed beforehand in r²SCAN+rVV10 in VASP. The learned potential PET-MAD ranked its faces and endings, and with D3 chose the arrangement, and but for magnetic metals and some other magnets set the film's thinning and inner displacements and each slab's far face, which DFT holds as they are. r²SCAN+rVV10 in our DFT code (PAW, 480 eV, dipole correction) relaxed up to 6 Å on each side of the interface, and the same atoms of each slab alone, for up to three pairs of endings. The values are those of the pair with the highest work of separation less the cost of its two cuts, which is the potential's less what the bare slabs gain in DFT.", "check_against_measurements": {"summary": "The works were compared with published values for 30 pairs. The 6 pairs of solid elements, whose values rest on estimated surface energies, were 0.27 J/m² off (root mean square), but the 24 of a metal on a carbide, nitride or boride, mostly measured as liquid drops and then raised by 28% (the median by which the solid metals' calculated surface energies exceed their liquids' measured surface tensions), were 1.3 J/m² too high on average, and their differences hardly beat predicting none (1.15 against 1.26 J/m²). The work functions of 41 faces, nearly all of elements, were 0.31 eV off, and 0.11 eV too low on average. Works between other compounds, and the distance, are unchecked. About a fifth of the library was added after this comparison: most of its magnets, ordered alloys and semimetals, every crystal of over 24 atoms, and those with Pr, Nd or a noble gas.", "properties": {"work of separation": {"bar": "missed, with an error in a change of 1.18 J/m², against a bar of 0.45 and 1.44 for predicting no change", "least_change_taken_as_resolved": "1.45 J/m²"}, "contact potential": {"bar": "missed, with an error in a change of 0.41 eV, against a bar of 0.30 and 0.82 for predicting no change", "least_change_taken_as_resolved": "0.45 eV"}}}, "warnings": ["r²SCAN often makes a magnetic metal's moments too large, as it may FeB's.", "Only one relative direction of the two magnets' spins was tried, with their net moments parallel.", "Nothing tests how far the two crystals would react in time, or whether this interface could be grown. Other faces, endings or oxygen contents can give very different values."], "substrate": {"formula": "Fe", "space_group": "Im-3m", "lattice_lengths_A": [2.855, 2.855, 2.855], "face": "(100)", "cells_in_the_ending": 1, "outer_planes_before_relaxing": "Fe, Fe at 1.4 Å, Fe at 2.9 Å", "bare_work_function_eV": 3.81}, "film": {"formula": "FeB", "space_group": "Pnma", "lattice_lengths_A": [5.477, 2.916, 4.067], "face": "(210)", "cells_in_the_ending": 1, "outer_planes_before_relaxing": "Fe₂B₂, Fe₂B₂ at 0.6 Å, Fe₂B₂ at 2.1 Å, Fe₂B₂ at 2.6 Å", "on_the_relaxed_bare_face": "each element's outermost atom lies at a depth of 0.0 Å for B and 0.3 Å for Fe", "note": "The lattice lengths are the unstrained crystal's, and the bare levels the strained film's.", "bare_work_function_eV": 5.1}, "fit": "1 cell of FeB(210) on 4 of Fe(100), with [001] along [01-1], in 32.6 Å² and 84 atoms; the film is strained by +0.9% and −0.7% in the plane and −0.1% along its normal", "values": {"work_of_separation_J_per_m2": 4.19, "shortest_distance_across_A": 1.94, "contact_potential_eV": 1.29}, "standard_errors": {}, "definitions": {"work_of_separation_J_per_m2": "The energy to part the interface into two relaxed slabs, with the film still strained.", "shortest_distance_across_A": "The shortest distance between an atom of the substrate and one of the film.", "contact_potential_eV": "The film's work function less the substrate's, on the bare faces that join."}, "search": ["the learned potential PET-MAD, with D3's dispersion, relaxed 32 placings, and has a work of separation of 6.47 J/m² for this one", "FeB ends, before relaxing and in one cell of its face, in Fe₂B₂, Fe₂B₂ at 0.6 Å, Fe₂B₂ at 2.1 Å, Fe₂B₂ at 2.6 Å", "the potential has no spin, and was given Cr in place of Fe", "in the search, ferromagnetic Fe kept its bulk's structure throughout", "in the search, magnetic FeB kept its bulk's structure throughout"], "other_endings": [], "bonding": "shortest distance across 1.94 Å (B–Fe, the film's atom first); contacts within 1.17 times their covalent radii and 0.7 Å of both atoms' shortest: B–Fe 18.4 per nm² at 1.94–2.36 Å, Fe–Fe 24.5 per nm² at 2.44–2.86 Å", "magnetism": ["bulk FeB is ferromagnetic, with 2.2 µB on Fe and 2.0 µB for each formula unit, which came lowest from 10 collinear starts in VASP's r²SCAN before it was relaxed, by 5 meV for each magnetic atom; longer and non-collinear orders weren't tried, and the real crystal's may differ", "in our DFT code's spheres, which differ from VASP's, its magnetic atoms nearest the interface have 2.1 to 2.2 µB on Fe, against 2.1 to 2.2 µB on Fe at the bare face; inside the slab they have 2.1 µB on Fe", "with spins started as in the bulk, the joined cell has 147.2 µB, and its parts 149.4"], "moments_of_the_structures_atoms_bohr_magnetons": [3.22, 2.74, 2.79, 2.78, 2.77, 2.8, 2.77, 2.81, 2.8, 3.22, 2.75, 2.79, 2.78, 2.76, 2.8, 2.79, 2.81, 2.44, 3.22, 2.74, 2.79, 2.78, 2.77, 2.8, 2.77, 2.81, 2.8, 3.22, 2.75, 2.79, 2.78, 2.76, 2.8, 2.79, 2.81, 2.44, -0.14, -0.14, 2.61, 2.61, 2.19, 2.19, -0.06, -0.06, -0.06, -0.06, 2.13, 2.13, 2.13, 2.13, -0.06, -0.06, -0.05, -0.05, 2.1, 2.1, 2.1, 2.1, -0.05, -0.05, -0.05, -0.05, 2.08, 2.08, 2.11, 2.11, -0.06, -0.06, -0.06, -0.06, 2.12, 2.12, 2.06, 2.06, -0.06, -0.06, -0.06, -0.06, 2.13, 2.13, 2.24, 2.24, -0.11, -0.11], "structure": {"cell_A": [[2.855, 2.855, 0.0], [-5.71, 5.71, 0.0], [0.0, 0.0, 38.4]], "symbols": "Fe Fe Fe Fe Fe Fe Fe Fe Fe Fe Fe Fe Fe Fe Fe Fe Fe Fe Fe Fe Fe Fe Fe Fe Fe Fe Fe Fe Fe Fe Fe Fe Fe Fe Fe Fe B B Fe Fe Fe Fe B B B B Fe Fe Fe Fe B B B B Fe Fe Fe Fe B B B B Fe Fe Fe Fe B B B B Fe Fe Fe Fe B B B B Fe Fe Fe Fe B B", "substrate_atoms": 36, "positions_from_the_learned_potential_A": [[-2.86, 2.86, 7.33], [-1.43, 4.28, 8.76], [-2.86, 2.86, 10.19], [-1.43, 4.28, 11.61], [-2.86, 2.86, 13.04], [-1.43, 4.28, 14.47], [-2.86, 2.86, 15.9], [-1.43, 4.28, 17.32], [-2.86, 2.86, 18.75], [-2.86, 5.71, 7.33], [-1.43, 7.14, 8.76], [-2.86, 5.71, 10.19], [-4.28, 4.28, 11.61], [-2.86, 5.71, 13.04], [-4.28, 4.28, 14.47], [-2.86, 5.71, 15.9], [-4.28, 4.28, 17.32], [-2.86, 5.71, 18.75], [0.0, 0.0, 7.33], [1.43, 1.43, 8.76], [0.0, 0.0, 10.19], [1.43, 1.43, 11.61], [0.0, 0.0, 13.04], [1.43, 1.43, 14.47], [0.0, 0.0, 15.9], [1.43, 1.43, 17.32], [0.0, 0.0, 18.75], [0.0, 2.86, 7.33], [1.43, 4.28, 8.76], [0.0, 2.86, 10.19], [-1.43, 1.43, 11.61], [0.0, 2.86, 13.04], [-1.43, 1.43, 14.47], [0.0, 2.86, 15.9], [-1.43, 1.43, 17.32], [0.0, 2.86, 18.75], [-1.54, 2.3, 31.07], [-2.31, 7.23, 31.07], [1.89, 3.06, 30.93], [-3.07, 3.81, 30.93], [-0.51, 4.1, 30.5], [-4.11, 6.2, 30.5], [0.07, 2.0, 30.36], [-2.01, 5.63, 30.36], [-0.02, 0.78, 29.07], [-0.79, 5.72, 29.07], [-2.3, 7.25, 28.93], [-1.55, 2.29, 28.93], [1.01, 2.58, 28.5], [-2.59, 4.69, 28.5], [-4.13, 6.2, 28.36], [-0.5, 4.11, 28.36], [-4.21, 4.97, 27.08], [0.72, 4.2, 27.08], [-0.79, 5.74, 26.94], [-0.04, 0.77, 26.94], [-3.18, 6.77, 26.51], [-1.07, 3.17, 26.51], [-2.61, 4.68, 26.37], [1.02, 2.6, 26.37], [-2.7, 3.46, 25.09], [2.24, 2.68, 25.09], [0.73, 4.22, 24.94], [-4.23, 4.97, 24.94], [-1.66, 5.26, 24.51], [0.44, 1.65, 24.51], [-1.09, 3.16, 24.37], [-3.17, 6.79, 24.37], [-1.18, 1.94, 23.09], [-1.95, 6.88, 23.09], [2.25, 2.7, 22.95], [-2.71, 3.45, 22.95], [-0.15, 3.74, 22.52], [-3.75, 5.85, 22.52], [0.42, 1.64, 22.38], [-1.66, 5.27, 22.38], [0.34, 0.42, 21.1], [-0.44, 5.36, 21.1], [-1.95, 6.89, 20.96], [-1.2, 1.93, 20.96], [1.37, 2.22, 20.53], [-2.23, 4.33, 20.53], [-3.77, 5.84, 20.39], [-0.14, 3.76, 20.39]], "relaxed_positions_A": [[-2.86, 2.86, 7.33], [-1.43, 4.28, 8.76], [-2.86, 2.86, 10.19], [-1.43, 4.28, 11.61], [-2.86, 2.86, 13.04], [-1.45, 4.28, 14.47], [-2.9, 2.83, 15.91], [-1.53, 4.25, 17.34], [-3.03, 2.74, 18.89], [-2.86, 5.71, 7.33], [-1.43, 7.14, 8.76], [-2.86, 5.71, 10.19], [-4.28, 4.28, 11.61], [-2.86, 5.71, 13.04], [-4.28, 4.3, 14.47], [-2.85, 5.75, 15.91], [-4.26, 4.35, 17.33], [-2.84, 5.86, 18.69], [0.0, 0.0, 7.33], [1.43, 1.43, 8.76], [0.0, 0.0, 10.19], [1.43, 1.43, 11.61], [0.0, 0.0, 13.04], [1.43, 1.45, 14.47], [0.02, 0.04, 15.91], [1.45, 1.52, 17.34], [0.11, 0.17, 18.89], [0.0, 2.86, 7.33], [1.43, 4.28, 8.76], [0.0, 2.86, 10.19], [-1.43, 1.43, 11.61], [0.0, 2.86, 13.04], [-1.44, 1.43, 14.47], [-0.04, 2.85, 15.91], [-1.5, 1.4, 17.33], [-0.15, 2.84, 18.69], [-1.5, 2.27, 31.03], [-2.28, 7.2, 31.03], [1.92, 3.03, 30.89], [-3.04, 3.78, 30.89], [-0.47, 4.07, 30.46], [-4.07, 6.17, 30.46], [0.1, 1.97, 30.32], [-1.98, 5.6, 30.32], [0.01, 0.75, 29.04], [-0.76, 5.69, 29.04], [-2.27, 7.22, 28.89], [-1.52, 2.26, 28.89], [1.05, 2.55, 28.46], [-2.56, 4.66, 28.46], [-4.09, 6.17, 28.32], [-0.46, 4.08, 28.32], [-4.18, 4.94, 27.04], [0.76, 4.17, 27.04], [-0.75, 5.71, 26.9], [-0.0, 0.74, 26.9], [-3.15, 6.74, 26.47], [-1.04, 3.14, 26.47], [-2.58, 4.65, 26.33], [1.05, 2.57, 26.33], [-2.66, 3.43, 25.05], [2.27, 2.65, 25.05], [0.76, 4.19, 24.91], [-4.2, 4.94, 24.91], [-1.64, 5.23, 24.47], [0.47, 1.63, 24.47], [-1.06, 3.14, 24.33], [-3.14, 6.76, 24.33], [-1.15, 1.91, 23.05], [-1.92, 6.85, 23.05], [2.26, 2.67, 22.91], [-2.68, 3.44, 22.91], [-0.11, 3.72, 22.49], [-3.72, 5.81, 22.49], [0.44, 1.61, 22.32], [-1.62, 5.27, 22.32], [0.32, 0.36, 21.03], [-0.36, 5.38, 21.03], [-1.9, 6.86, 20.88], [-1.16, 1.9, 20.88], [1.42, 2.11, 20.53], [-2.12, 4.28, 20.54], [-3.78, 5.76, 20.39], [-0.06, 3.77, 20.39]], "largest_force_eV_per_A": 0.072}, "run_times": ["structure search with the learned potential PET-MAD and D3 (84 atoms): 99 s on 16 vCPUs (AMD EPYC).", "r²SCAN+rVV10 relaxation of a slab in our DFT code, 3 runs (36 to 84 atoms): 112 to 1,720 s each on 16 vCPUs (Intel Xeon).", "r²SCAN+rVV10 single point of a slab in our DFT code, 3 runs (36 to 84 atoms): 126 to 422 s each on 16 vCPUs (Intel Xeon)."]}